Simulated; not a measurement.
{"formula": "CdPaTaO6", "space_group": "P-31c", "property": "effective masses", "method": {"name": "r²SCAN without spin–orbit coupling or phonons, as the bare bands' conductivity masses, averaged over each edge's carriers at 300 K", "program": "The DFT code and BoltzTraP2 26.3.1"}, "notes": ["A carrier's mass is the harmonic mean over directions.", "The distance to the next band is the least at one k-point, among the states within 0.1 eV of the edge.", "In reality an actinide's 5f bands are much changed by spin–orbit coupling and by correlation, which are left out, so the figures for any edge that is made of them are only a rough guide.", "Coordinates of k are in the reciprocal axes of the conventional cell.", "The remaining notes are on the crystal's structure and ground state.", "Few compounds of Pa have been made, so a missing competing phase is likelier than usual.", "Where empty 5f levels set the gap, that in r²SCAN can be far narrower than a hybrid functional's, and we haven't tested it against measurement.", "With spin–orbit coupling a gap in r²SCAN is usually too narrow, so it needn't be nearer the real one than the gap without."], "caution": "Some of these results are doubtful; see the notes after them.", "structure": {"cell": {"a": 5.604, "c": 9.19}, "sites": [["Cd", "2b", 0, 0, 0], ["Pa", "2c", "1/3", "2/3", 0.25], ["Ta", "2d", "2/3", "1/3", 0.25], ["O", "12i", 0.0248, 0.3713, 0.6359]], "relaxed_in": "r²SCAN", "starting_structure": "a calculated one from the Alexandria database"}, "values": {"electron_mass_mₑ": 18, "electron_masses_by_direction_mₑ": {"in the ab plane": 17, "along c": 20}, "electron_density_of_states_mass_mₑ": 18, "effective_density_of_conduction_states_at_300_K_per_cm3": 1.9e+21, "conduction_bottom_at": "near k = (0.65, −0.31, 0.45)", "distance_to_the_next_conduction_band_eV": 0.0, "hole_mass_mₑ": 2.2, "hole_masses_by_direction_mₑ": {"in the ab plane": 2.1, "along c": 2.5}, "hole_density_of_states_mass_mₑ": 4.5, "effective_density_of_valence_states_at_300_K_per_cm3": 2.4e+20, "valence_top_at": "Γ", "distance_to_the_next_valence_band_eV": 0.0}, "ground_state": {"method": "r²SCAN", "program": "dft", "energy_above_hull_meV_per_atom": 104, "magnetic_order": "none"}, "notes_on_the_results": {"notes": ["With spin–orbit coupling the conduction bottom is at Γ, so the electrons' masses may differ from these."], "on_the_method": {"known_error": "We have no test on bands as narrow as its electrons', whose masses depend strongly on the functional, and whose real carriers often hop as small polarons."}}, "run_times": {"this_property": ["r²SCAN single point with band energies, 2 runs (18 atoms, 48 k-points): 8 s (bands at 1 k-point) and 18 s (bands at 40 k-points) on 4 vCPUs (Intel Xeon).", "r²SCAN single point with band energies, 4 runs (18 atoms, 48 k-points): from 7 s (bands at 227 k-points) to 46 s (bands at 320 k-points) on 16 vCPUs, summing to 94 s.", "BoltzTraP2, band interpolation and Boltzmann transport (18 atoms, 11 bands, 488 irreducible k-points): 7 s on 4 vCPUs (AMD EPYC).", "Together these used 27 vCPU-minutes."]}}